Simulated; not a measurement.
{"step": "HCl* → Cl* + H*", "covered_by": "Cl*, 3 in the cell, or 3.1 a nm²", "face": "CsCl-type RuSi(110)", "about": "Part of a network of reactions for the thermal atomic layer deposition of RuSi on itself. The slab was cut from the crystal at rev-vdW-DF2's lattice (a = 2.931 Å), and is 6.3 Å thick, with its lowest 50% of atoms held and Ru and Si outermost. In rev-vdW-DF2 it had the lowest surface energy of 8 endings of 5 low-index faces that aren't polar, each in its smallest cell, at chemical potentials midway between those of the film's equilibria with its two neighbouring solids. In rev-vdW-DF2's tests of this slab with Cl, CO and an adatom, a finer k-mesh than the energies' moved an energy of adsorption by up to 0.03 eV (1.5%), a wider cell (where the site was the same) by 0.02 eV (1.1%), and more held layers by 0.04 eV (2.2%), where the percentages are of those energies' mean size. The film is taken to be this form of the crystal, though it may grow in another, or be amorphous.", "method": "Plane-wave PAW DFT in our DFT code. rev-vdW-DF2 made the structures and vibrations, from starts that learned potentials proposed, and r²SCAN+rVV10, optB88-vdW and RPBE are single points on those structures. optB88-vdW is close kin to rev-vdW-DF2, so their agreement shows little. RPBE has no dispersion, so it binds large fragments too weakly, to the slab and to each other. A star marks what is adsorbed. Energies are electronic, with no zero-point energy unless they say so. PET-MAD ran with D3 dispersion. The slab is Ru32Si32, with its lowest 32 atoms held, in a cell of 0.97 nm² by 22.5 Å, with a dipole correction. Its k-mesh is 2×2 shifted for structures and 3×3 for energies, which are extrapolated from a Gaussian smearing of 0.2 eV. Each energy had a search for lower electronic states. rev-vdW-DF2's also tested for a magnet, and the other methods have spin only where it found one. In a bond or a structure the slab's atoms are marked (s) and the layer's (l), and z is from the slab's highest atom under the layer alone. Atoms count as bonded within 1.22 times the sum of their covalent radii plus 0.1 Å, and hollows of different stacking aren't told apart. Wavenumbers are with the slab held still, so by the reduced mass the stretch of a bond to one of its atoms is too low, by up to about half where that atom is much the lighter. The layer is held still too, so the stretch of a heavy atom's bond to one of its light atoms can be several times too low. The layer's copies are spectators, and whatever the equation names is added to them. Every structure has that same count, which stay whole on the slab but are arranged anew, and its energy is taken against the layer alone, as its own search arranged it, which needn't be the lowest way. What is added can squeeze the spectators into the rest of a small cell, which can cost more than on a wide face at this coverage. Only a metal atom that is added, bare or in a complex, may bond to spectators, and not if one of its ligands is their like. Any other bond to one counts as another species, and so as another step. Whether such a layer would form, or last at a process's temperature, isn't tested here. Each reactant and product is at its lowest found, in a cell of its own with the whole layer.", "the_layer_alone_in_rev-vdW-DF2": {"copies_by_their_bonds": {"Cl to 2 Ru and 1 Si": 3}}, "search": "The learned potential PET-MAD began 18 scans and 40 guesses with the bonds half made, tried tops in 64 further arrangements of the spectators, and refined the lowest. DFT tried 3 of its lowest paths, and a lower one may exist. Moves between sites, of the spectators too, are taken to be faster than the step.", "known_errors": ["Against 15 barriers of small molecules on Ru, Rh, Ir and NiAl, derived from measurements (three are those of functionals that match molecular beams, one of them RPBE), the mean absolute error was 0.41 eV (46% of the mean size) in rev-vdW-DF2, 0.50 (55%) in r²SCAN+rVV10, 0.35 (39%) in optB88-vdW and 0.16 (18%) in RPBE. On average rev-vdW-DF2 put the 7 from the gas 0.56 eV (77%) too low, the 5 splittings on the surface 0.29 eV (31%) too low and the 3 recombinations 0.28 eV (22%) too high. In rev-vdW-DF2, 29 differences between them of over 0.2 eV (0.87 on average) were 58% off, and 86% had the right sign. So rev-vdW-DF2 missed our pass mark (0.2 eV and 25%, with differences under 50% off and 85% right in sign). RPBE met it. Trends between faces are barely tested. No measured case had a halogen, a precursor or a large ligand, or was on Mo or a silicide.", "That check is of clean faces. Among spectators only two values were checked, water's binding among O on Ru and CO's barrier to burning among O on Rh (with 0.44 of a layer, against the measured 0.5), and the mean absolute error was 0.18 eV (20% of the mean size) in rev-vdW-DF2, 0.33 (37%) in r²SCAN+rVV10, 0.18 (21%) in optB88-vdW and 0.27 (30%) in RPBE. These are too few for a pass.", "A lower arrangement may exist. A fragment that is no step's reactant has seldom had such a start.", "Of 161 random states and tops on covered faces, a search twice as long from another seed found one lower by over 0.1 eV for 29 (18%), by 1.12 eV at most, and only a higher one for 25. It found one for 1 of the 2 that had none.", "In 14 random cases with no spin in the narrower cells, VASP's r²SCAN+rVV10 gave the saddles' heights over their two ends within 0.008 eV of this program's on average (1.0% of their mean size), and 0.04 eV at worst."], "outcome": "The top is a saddle that was converged on DFT's forces, with a negative curvature along its mode. DFT relaxations from its two sides gave the structures before and after it. Those could stop at 0.05 eV/Å, so either may be a shelf and no true minimum.", "top_above_the_reactants_eV": {"covered": {"rev-vdW-DF2": 0.04, "r²SCAN+rVV10": 0.06, "optB88-vdW": 0.1, "RPBE": 0.07, "range": "0.06 eV, of values near zero (0.06 eV without RPBE)"}, "clean": {"rev-vdW-DF2": 0.06, "r²SCAN+rVV10": 0.13, "optB88-vdW": 0.08, "RPBE": 0.15}}, "top_above_the_free_molecule_eV": {"covered": {"rev-vdW-DF2": -0.19, "r²SCAN+rVV10": -0.23, "optB88-vdW": -0.17, "RPBE": 0.35, "range": "0.58 eV, 247% of their mean size (0.06 eV without RPBE)", "signs": "differ, but only by RPBE's"}, "clean": {"rev-vdW-DF2": -0.19, "r²SCAN+rVV10": -0.2, "optB88-vdW": -0.17, "RPBE": 0.33}}, "top_above_the_products_eV": {"covered": {"rev-vdW-DF2": 0.99, "r²SCAN+rVV10": 1.15, "optB88-vdW": 0.97, "RPBE": 0.94, "range": "0.21 eV, 21% of their mean size (0.18 eV without RPBE)"}, "clean": {"rev-vdW-DF2": 0.8, "r²SCAN+rVV10": 0.88, "optB88-vdW": 0.8, "RPBE": 0.74}}, "reaction_energy_eV": {"covered": {"rev-vdW-DF2": -0.95, "r²SCAN+rVV10": -1.09, "optB88-vdW": -0.87, "RPBE": -0.87, "range": "0.22 eV, 23% of their mean size (0.22 eV without RPBE)", "signs": "agree"}, "clean": {"rev-vdW-DF2": -0.74, "r²SCAN+rVV10": -0.75, "optB88-vdW": -0.72, "RPBE": -0.59}}, "rise_of_the_top_from_the_clean_face_eV": {"rev-vdW-DF2": 0.0, "r²SCAN+rVV10": -0.03, "optB88-vdW": 0.0, "RPBE": 0.02, "range": "0.05 eV, of values near zero (0.03 eV without RPBE)", "signs": "too near zero to tell"}, "rates": {"about": "By transition-state theory, at kT/h over the highest in free energy of the top and the two sides, with no tunnelling, diffusion or count of equivalent paths. Where two fragments meet, a constant is per site, and is to be multiplied by both coverages. The adsorbate's atoms vibrate harmonically on a rigid slab, with imaginary modes and those under 50 cm⁻¹ raised to that, which understates the entropy of what is loosely bound. They leave out the layer's own vibrations and the entropy of its arrangements.", "°C": [200, 300, 400], "forward": {"rev-vdW-DF2_zero_point_change_to_the_top_eV": -0.1, "rev-vdW-DF2_prefactor_over_the_top_at_300_°C_per_s": "1.2e+12", "log10_rate_constant_per_s": {"rev-vdW-DF2": [12.6, 12.5, 12.5], "r²SCAN+rVV10": [12.5, 12.4, 12.4], "optB88-vdW": [12.0, 12.1, 12.1], "RPBE": [12.4, 12.3, 12.3], "range": [0.6, 0.4, 0.4], "range_without_RPBE": [0.6, 0.4, 0.4]}}, "backward": {"rev-vdW-DF2_zero_point_change_to_the_top_eV": -0.07, "rev-vdW-DF2_prefactor_over_the_top_at_300_°C_per_s": "5.9e+12", "log10_rate_constant_per_s": {"rev-vdW-DF2": [2.9, 4.7, 5.9], "r²SCAN+rVV10": [1.3, 3.3, 4.8], "optB88-vdW": [3.2, 4.9, 6.1], "RPBE": [3.5, 5.2, 6.3], "range": [2.2, 1.9, 1.5], "range_without_RPBE": [1.9, 1.6, 1.3]}}, "from_the_gas": {"about": "Of an ideal gas that is trapped at every collision, and then either leaves or takes this step, on 15 sites a nm². It assumes a free way to where the path begins, which may be a ready hole in the layer, so the real chance may be orders of magnitude lower.", "collisions_per_site_and_s_at_10_Pa": [13000.0, 12000.0, 11000.0], "log10_chance_per_collision_if_the_way_in_is_free": {"rev-vdW-DF2": [-0.2, -0.3, -0.5], "r²SCAN+rVV10": [-0.1, -0.2, -0.3], "optB88-vdW": [-0.3, -0.5, -0.6], "RPBE": [-5.4, -4.8, -4.4], "range": [5.3, 4.6, 4.1], "range_without_RPBE": [0.2, 0.3, 0.3]}}}, "in_rev-vdW-DF2": {"apart": {"HCl*": "Cl to 1 Ru", "Cl*": "Cl to 2 Ru and 1 Si", "H*": "H to 1 Ru"}, "along_the_path": {"before": {"eV_against_the_top_on_the_structures_mesh": -0.04, "parting_Cl1–H2_Å": 1.31, "bonded": "Cl to 1 Ru"}, "top": {"eV_against_the_top_on_the_structures_mesh": 0.0, "parting_Cl1–H2_Å": 1.47, "bonded": "Cl to 1 Ru"}, "after": {"eV_against_the_top_on_the_structures_mesh": -0.77, "parting_Cl1–H2_Å": 3.2, "bonded": "Cl to 1 Ru; H to 1 Ru"}}, "at_the_top": {"bonds_to_the_slab_Å": {"Cl1–Ru(s)": [2.59]}, "own_bonds_Å": {"Cl1–H2": 1.47}, "bader_charge_e": -0.14, "bader_charges_e": {"Cl1": -0.35, "H2": 0.21}, "work_function_eV": {"the_layer_alone": 5.27, "with_it": 5.22}, "wavenumbers_cm-1": "293i 73 104 310 410 935", "to_the_nearest_spectators_Å": ["Cl1–Cl(l) 3.93", "H2–Cl(l) 4.21", "Cl1–Cl(l) 5.02"], "structure_Å": "Cl1 0.00 0.00 2.39; H2 -0.75 -1.03 1.67; Ru(s) 0.37 0.48 -0.13; Cl(l) -1.52 3.59 1.89; Cl(l) -4.95 -1.14 1.90; Cl(l) 3.51 3.55 1.88"}}, "notes": ["In RPBE the reactant lies above the free molecule at this structure, so barriers and rates from that state mean little there."], "doubts": ["The barrier to getting through the layer from the gas has no estimate here, and may be what limits this step.", "Some of these results are doubtful; see the notes after them."], "notes_on_the_results": {"doubts": ["In rev-vdW-DF2 3 of 5 starts of HCl* didn't stay as they were. The lowest of those bonded to a spectator, or changed or pushed off one, 0.33 eV below the given state, which may be short-lived."]}, "run_times": ["a search for a fragment's layers with the learned potential PET-MAD (80 atoms): 1,948 s on 16 vCPUs (AMD EPYC).", "anneals by molecular dynamics, and relaxations with a learned potential, and not DFT (67 atoms): 134 s on one shared H100.", "relaxations with a learned potential, and not DFT (67 atoms): 1 s on one shared H100.", "rev-vdW-DF2 relaxation of a slab in our DFT code, 5 runs (67 atoms): 35 to 56 s each on 16 vCPUs (AMD EPYC).", "rev-vdW-DF2 single point on a slab in our DFT code, with a search for lower electronic states, 3 runs (67 to 69 atoms): 63 to 223 s each on 16 vCPUs (AMD EPYC, Intel Xeon).", "a search for a fragment's poses with the learned potential PET-MAD (66 atoms): 103 s on 16 vCPUs (AMD EPYC).", "a search for a step's saddles with the learned potential PET-MAD, 2 runs (66 to 69 atoms): 635 to 789 s each on 16 vCPUs (AMD EPYC, Intel Xeon).", "a search for a fragment's poses among spectators with the learned potential PET-MAD (69 atoms): 292 s on 16 vCPUs (Intel Xeon).", "rev-vdW-DF2 search for a saddle and its ends in our DFT code, with the learned potential PET-MAD choosing the steps (69 atoms): 706 s on 16 vCPUs (Intel Xeon).", "r²SCAN+rVV10 single point on a slab in our DFT code, with a search for lower electronic states, 2 runs (67 to 69 atoms): 127 to 190 s each on 16 vCPUs (AMD EPYC, Intel Xeon).", "optB88-vdW single point on a slab in our DFT code, with a search for lower electronic states, 2 runs (67 to 69 atoms): 45 to 63 s each on 16 vCPUs (AMD EPYC, Intel Xeon).", "RPBE single point on a slab in our DFT code, with a search for lower electronic states, 2 runs (67 to 69 atoms): 25 to 41 s each on 16 vCPUs (AMD EPYC, Intel Xeon).", "rev-vdW-DF2 force constants of an adsorbate by finite differences in our DFT code (69 atoms): 127 s on 16 vCPUs (AMD EPYC)."]}